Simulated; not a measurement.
{"formula": "Ca2Pt4AuSi3", "space_group": "P-4m2", "property": "electric field gradients and quadrupole couplings", "method": {"name": "r²SCAN", "program": "dft", "known_error": "These runs use's own PAW data, which differ from the ground state's."}, "notes": ["The gradients are for atoms at rest. Vzz is the tensor's principal value of largest size. A coupling is the size of eQVzz/h, for the isotope's tabulated quadrupole moment Q (Stone, IAEA, INDC(NDS)-0833, 2021). A site's number counts its element's sites in the structure's order.", "Spin–orbit coupling is left out, which can move the gradients at and beside Pt and Au. In our tests it moved some heavy elements' by next to nothing, and Bi's in Bi₂Se₃ by over half."], "caution": "Some of these results are doubtful; see the notes after them.", "values": {"sites": {"Ca": {"Vzz_1e21_V_per_m2": 1.76, "asymmetry": 0.02, "isotope": "43Ca", "quadrupole_coupling_size_MHz": 1.73, "highest_NQR_line_MHz": 0.372}, "Pt1": {"Vzz_1e21_V_per_m2": 7.11, "asymmetry": 0.0}, "Pt2": {"Vzz_1e21_V_per_m2": 6.01, "asymmetry": 0.0}, "Pt3": {"Vzz_1e21_V_per_m2": -9.47, "asymmetry": 0.45}, "Au": {"Vzz_1e21_V_per_m2": -0.94, "asymmetry": 0.0, "Vzz_axis": "along c", "isotope": "197Au", "quadrupole_coupling_size_MHz": 12.4, "highest_NQR_line_MHz": 6.22}, "Si1": {"Vzz_1e21_V_per_m2": -2.26, "asymmetry": 0.0}, "Si2": {"Vzz_1e21_V_per_m2": -2.72, "asymmetry": 0.06}}}, "structure": {"cell": {"a": 4.174, "c": 10.424}, "sites": [["Ca", "2g", 0, 0.5, 0.2546], ["Pt", "1a", 0, 0, 0], ["Pt", "1b", 0.5, 0.5, 0], ["Pt", "2g", 0, 0.5, 0.6568], ["Au", "1c", 0.5, 0.5, 0.5], ["Si", "1d", 0, 0, 0.5], ["Si", "2g", 0, 0.5, 0.8768]], "relaxed_in": "r²SCAN", "starting_structure": "a calculated one from the Alexandria database"}, "ground_state": {"method": "r²SCAN", "program": "dft", "energy_above_hull_meV_per_atom": 88, "magnetic_order": "none"}, "notes_on_the_results": {"notes": ["At Au, a coarser mesh of k-points changes the gradient by 8%.", "By Löwdin's projections in the DFT code, Au's d orbitals hold 9.65 electrons, and dxy + dx²−y² − (dxz + dyz)/2 − dz² is −0.03, with z along the axis of Vzz. These counts move charge from anions to cations, so they compare only between sites with like neighbours, and to about 0.03 electron. A positive imbalance makes Vzz more positive, but uneven p orbitals, which aren't counted, often outweigh it.", "The gradient at Pt1, Pt2 and Pt3 is what is left of large parts that cancel.", "The gradient at Au is less sure than the known error says. Those of linear gold(I) were 11 to 38% too small, and those of square-planar gold(III) up to 1.9 mm/s off, most of all where the measured one is near zero.", "At Ca, Pt1, Pt2, Pt3, Si1 and Si2, a coarser mesh of k-points may change the gradient by up to a quarter, or by 0.04 × 10²¹ V/m² where it is small.", "We haven't compared a gradient at Pt1, Pt2 and Pt3 with measurement, so the known error doesn't cover it."]}, "run_times": {"this_property": ["r²SCAN single point with electric field gradients (10 atoms, 2,250 k-points): 97 s on 4 vCPUs (Intel Xeon).", "r²SCAN single point with electric field gradients on a coarser k-mesh as a check (10 atoms, 968 k-points): 2.3 min on 4 vCPUs (Intel Xeon).", "r²SCAN single point (10 atoms, 486 k-points): 34 s on 4 vCPUs (AMD EPYC).", "Together these used 18 vCPU-minutes."]}}